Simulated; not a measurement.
{"formula": "CdSe", "space_group": "P6_3mc", "property": "point defect", "of": {"defect": "interstitial Cd"}, "method": {"name": "DD-RSH-CAM supercell at one k-point, with the atoms relaxed from where r²SCAN+rVV10 left them after a search in PBEsol, and corrected for its size, with r²SCAN+rVV10's changes of energy in a larger supercell of 96 atoms", "program": "VASP 6.6.1, with our DFT code for the band gap and the permittivities, and pydefect 0.10.1 for the correction", "known_error": "This sort of defect wasn't checked systematically, but donors' levels deeper than 0.1 eV were 0.4 eV from measured ones on average, and anion vacancies' 0.2 eV; those tests had no larger supercell and no relaxation in the hybrid."}, "notes": ["Charges from +2 to 0 were calculated, in a supercell of 48 atoms whose images lie 11.1 Å apart. There, at one mean-value k-point, away from Γ, VASP relaxed eight defect structures with PBEsol, and then, with r²SCAN+rVV10, the best at each charge that the defect held. A relaxation stops, often at its first step in the second functional, once it is predicted to gain under 4 meV more in the first or 8 meV in the second, and that gain is counted. One that runs out of steps may have up to 50 meV left. The size correction (after Kumagai and Oba) uses a static permittivity of 9.4 to 9.9 by axis.", "Each charge's spin was chosen in PBEsol, at a k-point that splits degenerate levels, so a higher one may be the true one. Only the nearest neighbours are listed, so longer bonds may be left out."], "caution": "Some of these results are doubtful; see the notes after them.", "structure": {"cell": {"a": 4.317, "c": 7.042}, "sites": [["Cd", "2b", "1/3", "2/3", 0], ["Se", "2b", "1/3", "2/3", 0.3757]], "relaxed_in": "r²SCAN+rVV10", "starting_structure": "a measured one from the Crystallography Open Database"}, "values": {"host_band_gap_eV": 2.1, "stable_charges": [2, 1, 0], "further_charges_may_be_stable": true, "transition_levels": [{"charges": "+2/+1", "above_valence_band_eV": 1.83, "below_conduction_band_eV": 0.28}, {"charges": "+1/0", "above_valence_band_eV": 2.1, "below_conduction_band_eV": 0.0}], "capture_of_a_carrier": {"charge_before": 1, "captures": "hole", "zero_phonon_line_eV": 1.83, "relaxation_energy_eV": 0.5, "mean_phonon_energy_meV": 17, "huang_rhys_factor": 29.4, "classical_barrier_to_nonradiative_capture_eV": 0.87, "emission_peak_if_radiative_eV": 1.33, "emission_width_at_300_K_eV": 0.39}}, "ground_state": {"method": "r²SCAN+rVV10", "program": "our DFT code", "energy_above_hull_meV_per_atom": 0, "magnetic_order": "none"}, "notes_on_the_results": {"notes": ["VASP then relaxed the perfect cell and three of the defect's structures in DD-RSH-CAM, on the same lattice but without dispersion forces. The perfect cell's atoms hardly moved. The valence-band top is the perfect cell's highest level, moved by r²SCAN's step from its k-point to the true top, and the gap of 2.1 eV is DD-RSH-CAM's by our DFT code. DD-RSH-CAM's share of exact exchange falls from 100% at short range to 16% at long range, which is the inverse of the crystal's electronic permittivity, and is half way between at 0.4 Å.", "With r²SCAN+rVV10, VASP also relaxed the states that are stable or nearly so in a larger supercell, of 96 atoms whose images lie 14.1 Å apart, and corrected them likewise. That changed their energies by +0.07 eV at +2, −0.05 eV at +1 and −0.07 eV at 0. DD-RSH-CAM wasn't run in that cell, and its energies at those charges are given the same changes. A still larger cell might move a level by up to as much again, either way.", "As the Fermi level rises through the gap, the defect's charge goes from +2 to +1, then 0. (+2/+1) lies 1.83 eV above the valence-band top and 0.28 eV below the conduction-band bottom. (+1/0) lies 2.10 eV above the valence-band top and 0.00 eV below the conduction-band bottom. No negative state was found to be stable in the gap.", "Counting from the valence-band top, the study from r²SCAN+rVV10's energies, in HSE06's gap of 1.6 eV, has (+2/+1) at 1.33 eV; (+1/0) at 1.56 eV. That puts (+2/+1) 0.26 eV and (+1/0) 0.02 eV below HSE06's conduction-band bottom.", "At a charge of +2, it has 6 Se at 2.76 to 3.14 Å and 3 Cd at 3.09 Å. At a charge of +1, with one unpaired electron and 38% of the atoms' spin on one Cd, it has 6 Se at 2.83 to 3.36 Å and 6 Cd at 3.00 to 3.41 Å. At a charge of 0, it has 6 Cd at 2.91 to 3.31 Å and 6 Se at 2.93 to 3.46 Å.", "The defect's own relaxation in DD-RSH-CAM gained 0.01 eV at +2, 0.01 eV at +1 and 0.01 eV at 0.", "At a charge of +1 the defect can capture a hole from the valence-band top, which frees 1.83 eV. The atoms then move, by 5.7 amu^½ Å in mass-weighted distance, and give 0.50 eV to phonons, so the emission peaks at 1.33 eV. Of that relaxation, 0.16 eV is the correction for the cell's size, mostly for the ions' polarisation beyond it. The motion and its forces are only those within the cell. By the forces that set off that motion, the phonons' mean energy is 17 meV, and so the Huang–Rhys factor is 29. That makes the band 0.22 eV wide at half its height in the cold, and 0.39 eV at 300 K. The two states' parabolas cross 0.87 eV up, which is the classical barrier to capture without light. Any error in DD-RSH-CAM's gap passes into these energies. Stiff modes rule the phonons' mean energy, so the Huang–Rhys factor is a lower bound. This hybrid's light wasn't checked against measurement.", "No run was made at a negative charge, since the search stops where PBEsol shows no level of the defect's own for more electrons, so such a state isn't ruled out.", "The remaining notes are on the crystal's structure and ground state.", "At its size, the gap in r²SCAN+rVV10 is typically 20 to 40% too narrow, by our tests, and can be under half the real one."]}, "run_times": {"this_property": ["Our DFT code, r²SCAN DFPT permittivity and Born charges with their ground state (4 atoms, 245 k-points, 700-point k-mesh for the density and further k-points of its own for the field's response): 73 s on 4 vCPUs (AMD EPYC).", "Our DFT code, RPA@r²SCAN dielectric matrix at one q-point with its ground state (4 atoms, 2×2×2 k-mesh, 1,020 empty bands, 150 eV screening cutoff): 9 s on 16 vCPUs (AMD EPYC).", "Our DFT code, DD-RSH-CAM single point (4 atoms, 196 k-points): 21 s on 16 vCPUs (AMD EPYC).", "Our DFT code, r²SCAN single point, 2 runs (4 atoms): 6 s (108 k-points) and 7 s (486 k-points) on 4 vCPUs (AMD EPYC).", "Our DFT code, r²SCAN single point with band energies, 3 runs (4 atoms): from 5 s (108 k-points, bands at 3 k-points) to 8 s (108 k-points, bands at 64 k-points) on 4 vCPUs (AMD EPYC), summing to 20 s.", "Our DFT code, HSE06 single point (4 atoms, 196 k-points): 13 s on 16 vCPUs (AMD EPYC).", "Our DFT code, r²SCAN DFPT Γ-point phonons, permittivity and Born charges with their ground state (4 atoms, 245 k-points, 700-point k-mesh for the density and further k-points of its own for the field's response): 83 s on 4 vCPUs (AMD EPYC).", "pydefect, finite-size charge corrections, 13 runs: 2 to 4 s each on 4 vCPUs (AMD EPYC), summing to 31 s.", "Its runs, timed or not, include those on the perfect crystal, and the semilocal search for the defect's structures."]}}